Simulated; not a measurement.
{"formula": "LaAuOSe", "space_group": "Cmme", "property": "large polarons", "method": {"name": "r²SCAN, by Fröhlich's model and Feynman's solution of it, from the band masses, the Born charges and the vibrations at Γ", "program": "dft", "known_error": "In our tests on six simple semiconductors and halides, the electrons' coupling lay within 20% of the value that follows from measurements in five (listed by Devreese, arXiv:cond-mat/0004497) and was half of it in CuCl (whose measured phonon we took from memory), and holes, edges of d or f bands and compounds of Pb, Bi or Po weren't tested."}, "notes": ["Spin–orbit coupling is left out. Where an edge is made of the levels of Au or Se, other than s levels, it can change that carrier's mass severalfold, and the other values change with the mass.", "Masses are in electron masses, at the polar phonons' energy from each band edge, and α is the Fröhlich coupling. The model leaves out short-range forces, which can trap a carrier whatever its α.", "Here k is in the reciprocal vectors of the cell that is given.", "The remaining notes are on the crystal's structure and ground state.", "In our tests on compounds of Rh, Ir, Pd, Pt or Au with oxygen or a halogen, the gap in r²SCAN was typically 30 to 50% narrower than HSE06's, which may itself be too wide."], "caution": "Some of these results are doubtful; see the notes after them.", "structure": {"cell": {"a": 5.89, "b": 5.915, "c": 9.538}, "sites": [["La", "4g", 0, 0.25, 0.3747], ["Au", "4e", 0.25, 0.25, 0], ["O", "4b", 0.25, 0, 0.5], ["Se", "4g", 0, 0.25, 0.7895]], "relaxed_in": "r²SCAN", "starting_structure": "a calculated one from the Open Quantum Materials Database"}, "values": {"electron_frohlich_coupling": 1.49, "electron_polaron_binding_meV": 53, "electron_polaron_mass_m_e": 1.2, "hole_frohlich_coupling": 0.994, "hole_polaron_binding_meV": 35, "hole_polaron_mass_m_e": 0.43, "mean_longitudinal_polar_phonon_meV": 35}, "ground_state": {"method": "r²SCAN", "program": "dft", "energy_above_hull_meV_per_atom": 0, "magnetic_order": "none"}, "notes_on_the_results": {"notes": ["ε∞ is 7.75 and ε₀ is 18.1, and 1/ε∞ − 1/ε₀, as a mean over directions, is 0.0741. The longitudinal polar modes that screen most lie between 12 and 61 meV. One mean stands for them only roughly.", "Electrons, at a point near k = (0.8, 0, 0): the conductivity mass is 0.88, and α uses ⟨√m⟩² = 0.93. Summed over the polar modes, α is 1.49, and with a mean phonon of 35 meV the length √(ħ/2mω) is 10.9 Å. The polaron is bound by 52.6 meV, and its mass is 1.2.", "Holes, at the zone-boundary point k = (0, 0, 0.5): the conductivity mass is 0.35, and α uses ⟨√m⟩² = 0.40. Summed over the polar modes, α is 0.99, and with a mean phonon of 35 meV the length √(ħ/2mω) is 16.5 Å. The polaron is bound by 35.0 meV, and its mass is 0.43. With the band's anisotropy, the coupling is taken to add to the polaron's mass as α = 1.14 would in a round band. By direction and band, the masses run from about 0.20 to 1.3 or more, so one mass stands for them only roughly.", "With so narrow a calculated gap, ε∞ and a light band's mass can be far off, and the polarons' values with them."]}, "run_times": {"this_property": ["r²SCAN DFPT Γ-point phonons, permittivity and Born charges with their ground state (8 atoms, 128 k-points, 432-point k-mesh for the density and further k-points of its own for the field's response): 51 s on 16 vCPUs (AMD EPYC).", "r²SCAN single point with band energies, 2 runs (8 atoms, 64 k-points): 21 s (bands at 56 k-points) and 26 s (bands at 98 k-points) on 4 vCPUs (AMD EPYC).", "Together these used 17 vCPU-minutes."]}}